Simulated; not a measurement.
{"formula": "Zr3Al5", "space_group": "I4/mmm", "property": "orbital make-up of the electronic states", "method": {"name": "r²SCAN, with Löwdin's projections of the states", "program": "our DFT code", "known_error": "In our tests on 61 crystals, our DFT code and VASP agreed within 0.05 eV on a centre and 1 point on a share nine times in ten, but another choice of orbitals often changes a share by 10 to 60% of itself, and typically moves a centre by 0.1 eV, or by 0.3 for an early metal's d and 0.7 for a metal's p."}, "notes": ["Our DFT code projects the states on free atoms' orbitals, made orthogonal by Löwdin's method, and our own script averages over energy, so counts and shares are approximate.", "A shell's centre is the mean energy of the middle 80% of its filled states, over all its element's atoms, and its marks are the means around their 10% and 90% points. Its count includes its share of the bonds, so a formally empty shell has one too.", "Energies are from the Fermi level, and states are counted down to −17 eV. A shell may have gaps between its marks, so its centre is a mean and needn't be a level. Weight in a distant band can pull a mark far out, and the centre too.", "Densities of states are of both spins, and are converged to about 5%, except beside narrow peaks and in dips. Those at the Fermi level are averaged over about 0.1 eV, so beside a steep edge they take in its tail.", "The rest of the states lies in shells that aren't named, such as most elements' outer s, or in no orbital, as between the atoms. Most metals' empty p shells aren't projected on, so their neighbours' counts and shares take in part of that weight."], "caution": "The crystal's structure or ground state is in some doubt; see the notes after the results.", "values": {"filled_shells": {"Zr 4d": {"electrons_per_atom": 3.3, "centre_eV": -2.03, "lower_mark_eV": -4.9, "upper_mark_eV": -0.4}, "Al 3p": {"electrons_per_atom": 2.1, "centre_eV": -3.3, "lower_mark_eV": -7.1, "upper_mark_eV": -1.1}}, "states_at_the_fermi_level_per_eV_per_atom": 0.42, "mean_states_per_eV_per_atom_in_ranges_from_the_fermi_level": {"−1.5 to 0 eV": 0.51, "−0.3 to 0 eV": 0.44, "0 to 0.3 eV": 0.44, "0 to 1.5 eV": 0.44}, "shares_at_the_fermi_level_percent": {"Zr 4d": 67, "Al 3p": 24, "the rest": 9}, "states_at_the_fermi_level_per_eV_per_atom_of_its_element": {"Zr 4d": 0.76, "Al 3p": 0.16}}, "structure": {"cell": {"a": 4.132, "c": 17.085}, "sites": [["Zr", "2a", 0, 0, 0], ["Zr", "4e", 0, 0, 0.2412], ["Al", "2b", 0, 0, 0.5], ["Al", "8g", 0, 0.5, 0.1233]], "relaxed_in": "r²SCAN", "starting_structure": "a calculated one from the Alexandria database"}, "ground_state": {"method": "r²SCAN", "program": "our DFT code", "energy_above_hull_meV_per_atom": 89, "magnetic_order": "none"}, "notes_on_the_results": {"notes": ["Within 1.5 eV of the Fermi level the density of states, per eV and atom and averaged over about 0.1 eV, is highest (0.72) at the lower end of that range. Within 1.5 eV of the Fermi level it is lowest (0.34) at +0.90 eV.", "The remaining notes are on the crystal's structure and ground state.", "Another structure of this formula, one built by analogy with a form of Zr₃Ga₅, in space group Cmcm, lies 58 meV per atom below the crystal."]}, "run_times": {"this_property": ["Our DFT code, r²SCAN single point with density of states (8 atoms, 9×9×9 k-mesh, 16×16×16 k-mesh for the density of states): 8 s on 16 vCPUs (AMD EPYC)."]}}